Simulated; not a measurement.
{"formula": "C8H6O5Zn", "space_group": "Pca2_1", "property": "Bader charges", "method": {"name": "r²SCAN+rVV10, with Bader's analysis of the density", "program": "our DFT code", "known_error": "In our tests on over 100 crystals, our DFT code's and VASP's mean charges of an element differed by 0.01 e in the median, and by about 0.3 e at most, in perchlorates, where our DFT code's match a calculation with all the electrons."}, "notes": ["Sites are numbered by element in the order of the structure's list, and are given only where an element's atoms differ by 0.05 e or more.", "A Bader charge is not an oxidation state: in a salt it's usually smaller, and in an alloy it also counts how the atoms share the space.", "Our own script averages the atoms' charges, and gives any maximum of the density on a bond between two like atoms of a non-metal or metalloid to those atoms.", "The remaining notes are on the crystal's structure and ground state.", "The gap in r²SCAN+rVV10 is typically 20 to 30% too narrow, by our tests."], "values": {"mean_charges_e": {"Zn": 1.39, "H": 0.28, "C": 0.41, "O": -1.26}, "charges_of_unlike_sites_e": {"H1": 0.09, "H2": 0.08, "H3": 0.08, "H4": 0.65, "H5": 0.1, "H6": 0.65, "C1": -0.03, "C2": -0.02, "C3": -0.01, "C4": -0.01, "C5": 1.67, "C6": -0.01, "C7": -0.02, "C8": 1.68, "O1": -1.29, "O2": -1.28, "O3": -1.23, "O4": -1.23, "O5": -1.26}, "mean_basin_volumes_Å3": {"Zn": 10.4, "H": 4.7, "C": 9.8, "O": 16.7}}, "structure": {"cell": {"a": 8.279, "b": 5.947, "c": 16.781}, "sites": [["Zn", "4a", 0.1414, 0.0962, -0.0004], ["H", "4a", -0.0015, 0.4526, 0.4053], ["H", "4a", 0.0419, 0.595, 0.6514], ["H", "4a", 0.0809, 0.76, 0.7859], ["H", "4a", 0.1391, 0.3834, 0.5274], ["H", "4a", 0.1686, 0.9915, 0.2573], ["H", "4a", 0.19, 0.5132, 0.0251], ["C", "4a", 0.0082, 0.5009, 0.7042], ["C", "4a", 0.0149, 0.5259, 0.3468], ["C", "4a", 0.0299, 0.5937, 0.7792], ["C", "4a", 0.0594, 0.7132, 0.1963], ["C", "4a", 0.083, 0.8139, 0.1164], ["C", "4a", 0.0886, 0.7358, 0.339], ["C", "4a", 0.1105, 0.8294, 0.2638], ["C", "4a", 0.1558, 0.8524, 0.4097], ["O", "4a", 0.0498, 0.7017, 0.0542], ["O", "4a", 0.088, 0.8412, 0.4774], ["O", "4a", 0.1386, 0.0124, 0.1121], ["O", "4a", 0.213, 0.9582, 0.9003], ["O", "4a", 0.2539, 0.3899, 0.0019]], "relaxed_in": "r²SCAN+rVV10", "starting_structure": "a measured one from the Crystallography Open Database"}, "ground_state": {"method": "r²SCAN+rVV10", "program": "our DFT code", "energy_above_hull_meV_per_atom": 151, "magnetic_order": "none"}, "notes_on_the_results": {"notes": ["The basins leave out 3% of the cell, where the density is under 0.001 electrons per bohr³."]}, "run_times": {"this_property": ["Our DFT code, r²SCAN+rVV10 single point with Bader charges (80 atoms, 60 k-points): 64 s on 16 vCPUs (AMD EPYC)."]}}